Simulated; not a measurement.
{"formula": "EuZnAsF", "space_group": "P4/nmm", "property": "magnetic ground state among collinear orders", "method": {"name": "r²SCAN", "program": "dft", "known_error": "On compounds whose moments are Eu's in our tests, it told rightly whether a magnet has a net moment or is an antiferromagnet in 40 of 65, gave a net moment to 25 of the 51 antiferromagnets, and gave moments to all 6 that have no magnetic order. Its competing phases and elements may have used one too. Put on one zero, their energies agreed within 0.13 meV per atom in nine of ten, but about one magnetic run in fifty ended in another state."}, "notes": ["The moments are spins alone, and a site's is that within a sphere whose radius is about 0.4 of its atom's shortest bond.", "r²SCAN can make the volume of a compound of divalent Eu 5% too small.", "r²SCAN puts europium's filled 4f states too high, so the real gap may be much wider than r²SCAN's."], "caution": "Some of these results are doubtful; see the notes after them.", "values": {"magnetic_order": "antiferromagnetic", "kind_of_order_is_decided_in_this_method": true, "net_moment_μB_per_formula_unit": 0.0, "site_moments_μB": {"Eu": [6.72, -6.72]}, "list_of_orders": [{"order": "the ground state's order (spins opposed in 3/4 of the Eu–Eu pairs at 4.07 Å and half at 6.75 Å)", "energy_meV_per_magnetic_atom": -1.2}, {"order": "parallel spins", "energy_meV_per_magnetic_atom": 0}, {"order": "spins opposed in half of the Eu–Eu pairs at 4.07 Å and none at 6.75 Å", "energy_meV_per_magnetic_atom": 0.1}, {"order": "spins opposed in half of the Eu–Eu pairs at 4.07 Å and half at 6.75 Å", "energy_meV_per_magnetic_atom": 0.7}]}, "structure": {"origin_choice": 2, "cell": {"a": 4.072, "c": 8.969}, "sites": [["Eu", "2c", 0.25, 0.25, 0.3402], ["Zn", "2a", 0.75, 0.25, 0], ["As", "2c", 0.25, 0.25, 0.8275], ["F", "2b", 0.75, 0.25, 0.5]], "relaxed_in": "r²SCAN", "starting_structure": "a calculated one from the Open Quantum Materials Database"}, "ground_state": {"method": "r²SCAN", "program": "dft", "energy_above_hull_meV_per_atom": 0}, "notes_on_the_results": {"notes": ["By their coarse meshes of k-points, the list's energies can be several meV off.", "Going by its formulas, the lowest mixture of competing phases holds more trivalent Eu than the crystal does. r²SCAN binds that ion too weakly, and so puts the crystal too low against that mixture.", "Spins are opposed in 3/4 of the Eu–Eu pairs at 4.07 Å and in none at 5.76 Å. The spins form alternating (110) layers, 2.9 Å apart.", "This is the lowest state found from six collinear starts. The list's distances and energies, per Eu, are from rougher runs with fewer k-points, on the structure relaxed from parallel spins. With the full k-points, and relaxed only where that promised a gain, this state lies 1.4 meV per Eu below parallel spins. Relaxing this order promised next to no gain, so its structure is the one to which the parallel start relaxed. The list leaves out further states, from +0.9 up."]}}